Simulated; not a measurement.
{"formula": "YNi4Rh2", "space_group": "I4/mmm", "property": "relaxed structure and formation energy", "method": {"name": "r²SCAN", "program": "dft", "known_error": "On magnetic metals in our tests, it missed measured formation enthalpies by 0.08 eV per atom and volumes by 2% on average. Its competing phases and elements may have used any of our builds. Put on one zero, their energies agreed within 0.13 meV per atom in nine of ten, but about one magnetic run in fifty ended in another state."}, "notes": ["A learned potential took the relaxation's first steps, and DFT finished it. No distortion of lower symmetry was looked for, except any that an order of spins or orbitals brings, so the crystal may be unstable against one.", "The hull is built from a list of measured and predicted phases of these elements, in the same method. Most of those were relaxed by a learned potential and then loosely by DFT, which in a few left the potential's cell as it was.", "In our tests the cohesive energies of 22 transition metals missed by 0.4 eV per atom on average, and a compound carries its elements' errors in proportion.", "The states at the Fermi level are averaged over about 0.1 eV.", "The formation energy is relative to hcp Y (ferromagnetic in r²SCAN, unlike the real metal; the moments lower that metal by about 40 meV per Y atom), ferromagnetic fcc Ni and fcc Rh.", "Our list of phases has no other structure of this formula, so none was compared."], "caution": "Some of these results are doubtful; see the notes after them.", "values": {"formation_energy_eV_per_atom": -0.238, "energy_above_hull_meV_per_atom": 94, "cohesive_energy_eV_per_atom": 5.04, "band_gap_eV": 0.0, "states_at_fermi_level_per_eV_per_atom": 0.79, "unenhanced_sommerfeld_coefficient_mJ_per_K2_per_mol_of_atoms": 1.87, "density_g_per_cm3": 9.18, "volume_Å3_per_atom": 13.69, "magnetic_order": "antiferromagnetic", "kind_of_order_is_decided_in_this_method": true, "net_moment_μB_per_formula_unit": 0.0, "dimensions_of_bonding": 3, "is_polar": false, "nearest_neighbours_Å": {"Ni–Ni": 2.37, "Rh–Rh": 2.51, "Y–Ni": 2.69}, "neighbours": {"Y": "12 Ni (4 at 2.69 and 8 at 3.02 Å) and 8 Rh at 3.33 Å", "Ni": "4 Ni (2 at 2.37 and 2 at 2.71 Å), 4 Rh at 2.57 Å and 3 Y (1 at 2.69 and 2 at 3.02 Å)", "Rh": "2 Rh at 2.51 Å, 8 Ni at 2.57 Å and 4 Y at 3.33 Å"}, "lowest_mixture_of_other_formulas": [{"formula": "Ni", "share_of_atoms": 0.571}, {"formula": "YRh2", "space_group": "Fd-3m", "share_of_atoms": 0.429, "formation_energy_eV_per_atom": -0.774, "structure_is_from": "the Materials Project"}], "energy_above_that_mixture_meV_per_atom": 94}, "structure": {"cell": {"a": 6.174, "c": 5.027}, "sites": [["Y", "2a", 0, 0, 0], ["Ni", "8h", 0.3077, 0.3077, 0], ["Rh", "4d", 0, 0.5, 0.25]], "relaxed_in": "r²SCAN", "before_relaxation": {"source": "a calculated one from the Alexandria database", "space_group": "I4/mmm", "cell": {"a": 6.233, "c": 5.086}, "sites": [["Y", "2a", 0, 0, 0], ["Ni", "8h", 0.307, 0.307, 0], ["Rh", "4d", 0, 0.5, 0.25]]}}, "notes_on_the_results": {"notes": ["DFT often gives a metal weak moments that the real one lacks, so this one's may not be real."]}, "run_times": {"relaxation_and_ground_state": ["The learned potential PET-OMat, first guess at the structure, which DFT may not use (7 atoms): 9 s on 4 vCPUs (AMD EPYC).", "r²SCAN single point, 16 runs: from 7 s (7 atoms, 7×7×7 k-mesh, light settings) to 50 s (14 atoms, 160 k-points, spin-polarised, light settings) on 4 vCPUs, summing to 5.3 min.", "r²SCAN single point, 3 runs (14 atoms, spin-polarised): from 14 s (180 k-points, light settings) to 18 s (500 k-points) on 16 vCPUs (AMD EPYC), summing to 47 s.", "r²SCAN relaxation, 2 runs (spin-polarised, 5 steps): 12 s (7 atoms, 360 k-points) and 15 s (14 atoms, 180 k-points) on 16 vCPUs (AMD EPYC).", "r²SCAN single point, 4 runs (spin-polarised, light settings): from 75 s to 4.2 min (both of those: 14 atoms, 160 k-points) on 4 vCPUs (AMD EPYC), summing to 9.0 min.", "r²SCAN single point, 3 runs (14 atoms, spin-polarised, light settings): from 38 s (180 k-points) to 61 s (160 k-points) on 16 vCPUs (AMD EPYC), summing to 2.5 min.", "r²SCAN single point with band energies (14 atoms, 500 k-points, bands at 138 k-points, spin-polarised): 39 s on 16 vCPUs (AMD EPYC).", "Together these used 2.1 vCPU-hours."]}}